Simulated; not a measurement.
{"formula": "MnAlSi", "space_group": "I4mm", "property": "point defect", "of": {"defect": "Ga on Si's site"}, "method": {"name": "r²SCAN supercell at one k-point, searched from several starting structures in PBEsol, corrected for its size, and set against HSE06's band edges", "program": "VASP 6.6.1, with our DFT code for the band edges and the permittivity, and pydefect 0.10.1 for the correction", "known_error": "Twenty-four acceptors' levels were 0.26 eV from measured ones on average, and mostly too deep; formation energies were 0.5 eV off for Schottky and Frenkel pairs, nearly all in halides, and a like calculation of neutral oxygen vacancies was 0.8 eV off."}, "notes": ["Charges from +1 to −1 were calculated, in a supercell of 60 atoms whose images lie 9.5 Å apart. There, at one mean-value k-point, away from Γ, VASP relaxed eight defect structures with PBEsol, and then, with r²SCAN, the best at each charge that the defect held. A relaxation stops, often at its first step in the second functional, once it is predicted to gain under 4 meV more in the first or 8 meV in the second, and that gain is counted. One that runs out of steps may have up to 50 meV left. The size correction (after Kumagai and Oba) uses a static permittivity of 37 to 43 by axis.", "Only the nearest neighbours are listed, so longer bonds may be left out.", "The remaining notes are on the crystal's structure and ground state.", "In an intermetallic compound, boride, carbide or silicide of a transition metal, the gap in r²SCAN can be too wide as well as too narrow."], "structure": {"cell": {"a": 2.998, "c": 7.925}, "sites": [["Mn", "2a", 0, 0, 0], ["Al", "2a", 0, 0, 0.3272], ["Si", "2a", 0, 0, 0.6419]], "relaxed_in": "r²SCAN", "starting_structure": "a calculated one from the Alexandria database"}, "values": {"host_band_gap_eV": 2.04, "stable_charges": [0, -1], "transition_levels": [{"charges": "0/-1", "above_valence_band_eV": 0.01, "below_conduction_band_eV": 2.03, "kind": "shallow acceptor"}], "formation_energy_with_fermi_level_at_valence_band_top_eV": {"0": 1.6, "-1": 1.61}, "formation_energy_with_fermi_level_in_mid_gap_eV": 0.59, "growth_for_these_energies": {"favours_the_defect": "most", "chemical_potentials_from_elements_at_0_K_eV": {"Ga": -0.05, "Si": -0.22}, "in_equilibrium_with": ["solid Mn₃Al₅ from Alexandria", "solid MnAl from the Materials Project", "solid MnGa₄ from the Materials Project"]}}, "ground_state": {"method": "r²SCAN", "program": "our DFT code", "energy_above_hull_meV_per_atom": 30, "magnetic_order": "none"}, "notes_on_the_results": {"notes": ["Aligned by the mean electrostatic potential, HSE06's valence-band top lies 0.72 eV below r²SCAN's, and its conduction-band bottom 0.46 eV above r²SCAN's, whose gap is 0.87 eV with the supercell's settings. Unless it is said below, a deep level stays put while those edges move, so its depth changes by that edge's shift.", "The level (0/−1) is shallow: no deeper state of its hole was found by a search that began in PBEsol, and a hydrogen-like model with a calculated band mass of 1.1 free-electron masses binds it by under 0.01 eV.", "At a charge of −1, it has 5 Mn at 2.48 to 2.81 Å, 5 Al at 2.53 to 2.57 Å and 4 Si at 2.99 Å, where Si had 5 Mn at 2.40 to 2.84 Å, 5 Al at 2.49 to 2.58 Å and 4 Si at 3.00 Å.", "With the Fermi level less than 0.43 eV below the conduction-band bottom its energy is below zero, so it would form until it had pushed the Fermi level back.", "The remaining notes are on the crystal's structure and ground state.", "The crystal lies 30 meV per atom above another structure of this formula, one from our own calculations in space group P4/nmm."]}, "run_times": {"this_property": ["Our DFT code, r²SCAN single point (3 atoms, 243 k-points): 5 s on 4 vCPUs (AMD EPYC).", "Our DFT code, HSE06 single point with band energies (3 atoms, 512 k-points, bands at 5 k-points): 7.5 min on 16 vCPUs (AMD EPYC).", "Our DFT code, r²SCAN single point with band energies (3 atoms, 512 k-points, bands at 4 k-points): 5 s on 4 vCPUs (AMD EPYC).", "Our DFT code, r²SCAN DFPT Γ-point phonons, permittivity and Born charges with their ground state (3 atoms, 800 k-points, further k-points of its own for the field's response): 6 s on 16 vCPUs (AMD EPYC).", "pydefect, finite-size charge corrections, 7 runs: 2 to 3 s each on 4 vCPUs (AMD EPYC), summing to 15 s.", "Its runs, timed or not, include those on the perfect crystal, and any on an element, but not those behind its hull of competing phases."]}}